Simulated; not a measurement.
{"material": "amorphous SiO₂/largely crystalline HfO₂ with an oxide layer of 75% Mg and 25% La", "family": "dipole layers between amorphous silica and largely crystalline hafnia", "design": {"dopant": "La", "codopant": "Mg", "share": 75}, "added_cations_1e14_per_cm2": {"La": 1.81, "Mg": 5.44}, "method": "Learned potentials made this structure. NEP89 quenched the two films, and PET-MAD relaxed them, and then, with every mass set to 25 u, melted the middle of the stack at 5000 K, held it at 3200 K for 4.5 ps, cooled it to 1400 K in 9 ps and then to 100 K, and relaxed it. r²SCAN at 500 eV (PAW, Γ point, dipole correction) then relaxed it for up to 12 steps, towards 0.12 eV/Å. Atoms tagged 0 stayed where the potentials put them, and those tagged 2 moved as one body. The undoped stacks' and crystalline oxides' values were calculated beforehand in the DFT code, with the same PAW files. A threshold shift is the vacuum step of a blank, which is the same stack with a layer of HfO₂, less this stack's.", "check_against_measurements": "This method missed its check: for six elements, differences between mean shifts were 0.32 V off, where 0.25 was allowed and predicting no change gives 0.44. That supports a large change's direction, and not its size. The other quantities are unchecked.", "limits": "There is no silicon channel, gate metal or fixed charge, and the layer was put at the interface by hand. The potentials have no explicit long-range electrostatics. PET-MAD's energies favour large dipoles more than r²SCAN's do, so it probably exaggerates differences between layers. The slab's free faces can set its gap. The melt's height is fixed by an assumed volume for each oxide, which the added thickness mostly repeats.", "note": "This is one small glass. Its step scatters from glass to glass by 0.6 to 1.2 V, depending on the layer, so only the mean of many is a prediction. A state's shares are as the DFT code divides it among the atoms, and another division would give other shares.", "zero_of_the_shifts": "The blank only adds HfO₂ to HfO₂, which should shift nothing, yet its vacuum step lies 0.26 ± 0.05 V from that of the stack with no layer, for an unknown cause. So the zero of these shifts is unsure by about that much, and those from the blank were mostly more negative than the measured ones.", "threshold_shift_of_all_cells_V": {"mean": -0.414, "standard_error": 0.083, "cells": 127, "mean_from_the_stack_with_no_layer": -0.152}, "r2SCAN": {"vacuum_step_hafnia_less_silica_eV": -1.572, "slab_gap_eV": 3.594, "highest_filled_state_shares": {"Si": 0.04, "O": 0.94, "Hf": 0.0, "La": 0.0, "Mg": 0.02}, "lowest_empty_state_shares": {"Si": 0.01, "O": 0.41, "Hf": 0.46, "La": 0.11, "Mg": 0.01}, "threshold_shift_V": -0.206, "largest_force_left_eV_per_angstrom": 0.102, "dopants": {"La": {"effective_coordination_number": 6.31, "oxygen_bond_angstrom": 2.461, "share_of_its_oxygens_on_Si": 0.17, "share_of_its_oxygens_on_Hf": 0.92}, "Mg": {"effective_coordination_number": 4.08, "oxygen_bond_angstrom": 2.016, "share_of_its_oxygens_on_Si": 0.65, "share_of_its_oxygens_on_Hf": 0.6}}, "Si_O_Si_bridges": 39, "oxygens_on_one_Si": 18, "O_O_bonds": 0}, "structure_from_the_learned_potentials": {"cell_angstrom": [10.5, 10.5, 28.0], "elements": "Si O O Si O O O O O O O O O O Si O O O O Si O Si O Si O O O Si O O Si O Si Si O O O O O Si O O Si Si Si Si Si O O O O O O Si Si O O O Si Si Si Si O O O O O O Si Si O O O O O Hf O O Hf Hf O O O Hf Hf O Hf O Hf O O Hf O O O O O O O O O O Hf Hf O Hf O Hf Hf Hf O O Hf O O O O O O O O Hf O O O O O O Hf O O Hf O Hf Hf O Hf O Hf Hf Hf O O O La O O O Mg O Mg Mg La O O Mg O O O Mg Mg", "tags": "01100000110010110111111101010010011001101110101111100110110000110000011012222112121222122211122222122121112111112111221112112121122211112221212211111111111111111", "positions_angstrom": [[5.218, 5.362, 7.849], [2.073, 6.24, 13.306], [8.228, 3.724, 9.138], [4.324, 3.213, 5.96], [1.137, 1.319, 5.776], [6.629, 0.207, 5.978], [0.399, 10.289, 7.93], [4.559, 6.758, 7.29], [2.919, 4.556, 9.874], [3.123, 2.257, 12.395], [2.836, 3.386, 5.318], [2.194, 7.564, 6.506], [0.723, 8.527, 10.029], [7.838, 1.337, 8.095], [1.878, 3.439, 9.193], [8.877, 9.368, 9.267], [4.456, 1.588, 6.089], [8.409, 1.405, 10.521], [6.036, 2.17, 9.684], [7.146, 8.456, 14.201], [5.3, 5.467, 9.456], [5.447, 0.625, 9.639], [4.152, 0.55, 10.58], [6.281, 4.305, 12.678], [0.028, 6.51, 5.357], [8.813, 9.911, 11.867], [10.154, 7.907, 7.511], [0.65, 7.015, 13.593], [5.563, 3.87, 5.084], [4.366, 4.037, 7.382], [2.631, 2.474, 13.936], [4.326, 9.26, 6.137], [7.028, 4.199, 5.786], [9.504, 4.73, 8.978], [1.925, 10.4, 11.518], [3.38, 8.829, 8.502], [7.637, 2.713, 5.994], [6.562, 10.136, 10.338], [3.483, 3.447, 14.925], [1.472, 2.885, 6.054], [3.658, 6.966, 11.091], [9.386, 1.578, 13.83], [9.058, 5.336, 11.9], [0.607, 7.782, 6.188], [10.012, 3.098, 13.944], [0.201, 0.11, 6.309], [8.185, 10.212, 10.429], [4.836, 4.891, 11.989], [6.117, 7.52, 13.335], [7.454, 5.279, 12.053], [6.577, 2.755, 12.561], [1.792, 2.91, 7.646], [9.182, 0.542, 5.997], [4.122, 5.448, 10.584], [7.625, 2.279, 9.368], [9.522, 5.233, 7.407], [9.549, 3.924, 12.616], [2.07, 2.091, 10.037], [10.381, 8.952, 8.743], [7.81, 1.194, 6.494], [5.103, 0.162, 6.53], [3.623, 8.076, 7.076], [0.391, 4.025, 9.374], [9.321, 5.674, 10.311], [5.194, 0.178, 8.138], [0.514, 9.245, 5.473], [6.644, 5.122, 7.081], [0.252, 3.848, 5.581], [9.777, 5.136, 5.82], [2.78, 1.207, 11.183], [9.955, 4.265, 18.602], [8.309, 4.967, 5.098], [3.03, 9.776, 16.397], [5.327, 8.334, 21.091], [5.328, 5.615, 20.907], [1.83, 6.87, 22.489], [1.829, 5.616, 20.907], [8.749, 8.587, 14.598], [10.329, 8.168, 16.507], [5.325, 1.614, 22.48], [7.123, 1.596, 18.749], [3.575, 0.321, 22.845], [3.571, 9.943, 19.17], [7.076, 9.452, 21.377], [0.077, 4.207, 21.395], [1.824, 3.089, 21.098], [1.939, 10.25, 18.072], [7.073, 2.761, 22.914], [8.824, 1.614, 22.483], [8.826, 3.092, 21.102], [0.226, 10.014, 15.766], [0.254, 3.196, 17.162], [1.503, 8.189, 17.545], [7.076, 8.016, 22.911], [1.82, 0.366, 20.894], [8.831, 5.62, 20.913], [8.823, 0.367, 20.894], [1.829, 8.336, 21.091], [9.108, 7.384, 17.888], [0.074, 2.761, 22.916], [5.325, 0.363, 20.893], [5.654, 9.72, 17.236], [3.576, 4.204, 21.387], [3.417, 3.333, 17.366], [9.421, 1.633, 17.284], [5.427, 5.524, 18.828], [3.578, 8.018, 22.91], [5.783, 5.968, 15.705], [5.43, 0.439, 18.767], [8.744, 0.14, 15.278], [0.472, 6.744, 15.214], [3.762, 4.269, 19.141], [5.327, 6.868, 22.49], [1.817, 1.897, 17.698], [5.092, 4.471, 16.969], [1.814, 4.424, 16.753], [7.073, 0.32, 22.85], [3.58, 5.573, 22.862], [9.871, 6.48, 12.724], [5.006, 7.086, 17.6], [8.466, 9.628, 17.07], [3.578, 9.452, 21.373], [6.625, 7.876, 15.679], [3.881, 6.545, 15.185], [7.078, 5.573, 22.867], [3.676, 9.013, 13.74], [8.828, 8.339, 21.099], [0.101, 10.003, 19.063], [8.78, 0.351, 18.734], [5.327, 3.088, 21.096], [0.085, 5.574, 22.87], [1.823, 1.614, 22.482], [6.209, 4.73, 14.268], [6.962, 8.217, 17.727], [8.549, 5.736, 18.82], [7.155, 1.331, 15.643], [0.078, 9.454, 21.375], [0.072, 0.319, 22.85], [8.83, 6.871, 22.495], [4.03, 7.257, 13.176], [7.076, 4.206, 21.392], [7.119, 9.608, 19.282], [3.574, 2.762, 22.911], [0.082, 8.017, 22.909], [4.88, 0.323, 15.251], [2.626, 1.038, 14.59], [7.033, 4.321, 19.248], [6.925, 10.06, 13.944], [3.375, 7.883, 16.8], [4.699, 1.758, 17.401], [0.225, 9.444, 11.742], [7.8, 1.278, 12.567], [7.228, 3.057, 16.958], [1.146, 3.2, 13.934], [6.932, 6.937, 19.306], [2.302, 5.162, 14.984], [9.651, 3.632, 15.455], [0.86, 8.582, 13.333], [7.352, 5.63, 17.045], [2.699, 8.739, 10.215], [1.921, 9.772, 14.557]]}, "structure_after_r2SCAN": {"cell_angstrom": [10.5, 10.5, 28.0], "elements": "Si O O Si O O O O O O O O O O Si O O O O Si O Si O Si O O O Si O O Si O Si Si O O O O O Si O O Si Si Si Si Si O O O O O O Si Si O O O Si Si Si Si O O O O O O Si Si O O O O O Hf O O Hf Hf O O O Hf Hf O Hf O Hf O O Hf O O O O O O O O O O Hf Hf O Hf O Hf Hf Hf O O Hf O O O O O O O O Hf O O O O O O Hf O O Hf O Hf Hf O Hf O Hf Hf Hf O O O La O O O Mg O Mg Mg La O O Mg O O O Mg Mg", "tags": "01100000110010110111111101010010011001101110101111100110110000110000011012222112121222122211122222122121112111112111221112112121122211112221212211111111111111111", "positions_angstrom": [[5.218, 5.362, 7.849], [1.805, 6.081, 13.131], [8.141, 3.709, 9.101], [4.324, 3.213, 5.96], [1.137, 1.319, 5.776], [6.629, 0.207, 5.978], [0.399, 10.289, 7.93], [4.559, 6.758, 7.29], [2.818, 4.504, 9.815], [2.997, 2.179, 12.367], [2.836, 3.386, 5.318], [2.194, 7.564, 6.506], [0.693, 8.467, 10.016], [7.838, 1.337, 8.095], [1.78, 3.385, 9.189], [8.869, 9.376, 9.249], [4.456, 1.588, 6.089], [8.343, 1.384, 10.515], [5.976, 2.159, 9.651], [6.896, 8.166, 14.08], [5.24, 5.44, 9.458], [5.388, 0.619, 9.64], [4.081, 0.525, 10.565], [6.06, 4.154, 12.57], [0.028, 6.51, 5.357], [8.719, 9.856, 11.845], [10.154, 7.907, 7.511], [0.406, 6.864, 13.471], [5.563, 3.87, 5.084], [4.366, 4.037, 7.382], [2.368, 2.358, 13.853], [4.326, 9.26, 6.137], [7.028, 4.199, 5.786], [9.428, 4.692, 8.952], [1.838, 10.335, 11.499], [3.38, 8.829, 8.502], [7.637, 2.713, 5.994], [6.506, 10.136, 10.347], [3.164, 3.349, 14.856], [1.472, 2.885, 6.054], [3.502, 6.89, 10.999], [9.142, 1.41, 13.754], [8.826, 5.202, 11.819], [0.607, 7.782, 6.188], [9.743, 2.938, 13.837], [0.201, 0.11, 6.309], [8.135, 10.195, 10.401], [4.624, 4.787, 11.933], [5.841, 7.253, 13.217], [7.22, 5.127, 11.924], [6.329, 2.604, 12.414], [1.792, 2.91, 7.646], [9.182, 0.542, 5.997], [4.004, 5.385, 10.514], [7.566, 2.261, 9.358], [9.522, 5.233, 7.407], [9.28, 3.769, 12.515], [1.956, 2.027, 10.017], [10.381, 8.952, 8.743], [7.81, 1.194, 6.494], [5.103, 0.162, 6.53], [3.623, 8.076, 7.076], [0.288, 3.952, 9.363], [9.193, 5.624, 10.275], [5.194, 0.178, 8.138], [0.514, 9.245, 5.473], [6.644, 5.122, 7.081], [0.252, 3.848, 5.581], [9.777, 5.136, 5.82], [2.682, 1.143, 11.143], [9.592, 3.992, 18.514], [8.309, 4.967, 5.098], [2.668, 9.561, 16.241], [4.903, 8.032, 20.894], [4.904, 5.313, 20.709], [1.407, 6.567, 22.291], [1.406, 5.314, 20.709], [8.492, 8.29, 14.504], [9.977, 7.934, 16.358], [4.901, 1.312, 22.283], [6.712, 1.318, 18.554], [3.152, 0.019, 22.647], [3.169, 9.658, 18.969], [6.652, 9.15, 21.18], [-0.346, 3.904, 21.197], [1.401, 2.787, 20.901], [1.524, 10.016, 17.898], [6.65, 2.459, 22.717], [8.4, 1.312, 22.285], [8.403, 2.79, 20.904], [-0.091, 9.809, 15.698], [-0.106, 2.963, 17.051], [1.149, 7.941, 17.396], [6.652, 7.714, 22.713], [1.397, 0.063, 20.696], [8.407, 5.318, 20.715], [8.4, 0.065, 20.696], [1.405, 8.034, 20.893], [8.721, 7.114, 17.685], [-0.349, 2.458, 22.718], [4.902, 0.061, 20.695], [5.282, 9.465, 17.038], [3.153, 3.902, 21.19], [3.047, 3.091, 17.166], [9.028, 1.41, 17.118], [5.038, 5.26, 18.658], [3.155, 7.715, 22.712], [5.445, 5.727, 15.555], [5.017, 0.173, 18.566], [8.427, -0.095, 15.119], [0.265, 6.541, 15.087], [3.372, 3.982, 18.961], [4.904, 6.566, 22.292], [1.44, 1.654, 17.545], [4.715, 4.25, 16.811], [1.43, 4.196, 16.631], [6.65, 0.017, 22.652], [3.156, 5.27, 22.664], [9.588, 6.336, 12.686], [4.669, 6.854, 17.455], [8.085, 9.4, 16.894], [3.154, 9.15, 21.176], [6.326, 7.612, 15.541], [3.556, 6.369, 15.058], [6.654, 5.27, 22.67], [3.43, 8.86, 13.607], [8.404, 8.036, 20.902], [-0.317, 9.72, 18.866], [8.372, 0.108, 18.546], [4.904, 2.786, 20.898], [-0.339, 5.271, 22.673], [1.4, 1.312, 22.284], [6.004, 4.487, 14.176], [6.6, 7.957, 17.578], [8.165, 5.474, 18.642], [6.834, 1.112, 15.389], [-0.345, 9.152, 21.178], [-0.352, 0.017, 22.653], [8.406, 6.569, 22.298], [3.755, 7.092, 13.072], [6.653, 3.904, 21.195], [6.71, 9.342, 19.098], [3.151, 2.46, 22.713], [-0.342, 7.715, 22.711], [4.58, 0.06, 15.062], [2.333, 0.913, 14.495], [6.637, 4.052, 19.061], [6.686, 9.764, 13.803], [3.048, 7.689, 16.696], [4.337, 1.51, 17.194], [0.127, 9.396, 11.682], [7.566, 1.165, 12.496], [6.834, 2.808, 16.777], [0.873, 3.04, 13.781], [6.568, 6.66, 19.153], [1.934, 5.04, 14.891], [9.36, 3.474, 15.335], [0.617, 8.438, 13.259], [6.986, 5.356, 16.888], [2.651, 8.685, 10.19], [1.624, 9.636, 14.489]]}, "run_times": ["melt and quench of 2 cells with the learned potential PET-MAD, 64 runs (161 atoms): 1,964 to 5,217 s each on 4 vCPUs (AMD EPYC, Intel Xeon).", "r²SCAN relaxation, 127 runs (161 atoms): 102 to 968 s each on 16 vCPUs (AMD EPYC, Intel Xeon).", "HSE06 single point, 4 runs (161 atoms): 380 to 702 s each on 16 vCPUs (AMD EPYC, Intel Xeon)."]}